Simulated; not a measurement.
{"formula": "Sr4CaH10", "space_group": "R-3m", "property": "Bader charges", "method": {"name": "r²SCAN, with Bader's analysis of the density", "program": "our DFT code", "known_error": "In our tests on over 100 crystals, our DFT code's and VASP's mean charges of an element differed by 0.01 e in the median, and by about 0.3 e at most, in perchlorates, where our DFT code's match a calculation with all the electrons."}, "notes": ["A Bader charge is not an oxidation state: in a salt it's usually smaller, and in an alloy it also counts how the atoms share the space.", "Our own script averages the atoms' charges, and gives any maximum of the density on a bond between two like atoms of a non-metal or metalloid to those atoms."], "values": {"mean_charges_e": {"Sr": 1.52, "Ca": 1.54, "H": -0.76}, "mean_basin_volumes_Å3": {"Sr": 19.6, "Ca": 14.5, "H": 14.7}}, "structure": {"cell": {"a": 4.087, "c": 49.899}, "sites": [["Sr", "6c", 0, 0, 0.2008], ["Sr", "6c", 0, 0, 0.3975], ["Ca", "3a", 0, 0, 0], ["H", "6c", 0, 0, 0.0468], ["H", "6c", 0, 0, 0.1499], ["H", "6c", 0, 0, 0.2518], ["H", "6c", 0, 0, 0.3473], ["H", "6c", 0, 0, 0.4485]], "relaxed_in": "r²SCAN", "starting_structure": "a calculated one from the Alexandria database"}, "ground_state": {"method": "r²SCAN", "program": "our DFT code", "energy_above_hull_meV_per_atom": 36, "magnetic_order": "none"}, "notes_on_the_results": {"notes": ["The remaining notes are on the crystal's structure and ground state.", "At its size, the gap in r²SCAN is typically 20 to 40% too narrow, by our tests, and can be under half the real one."]}, "run_times": {"this_property": ["Our DFT code, r²SCAN single point with Bader charges (15 atoms, 196 k-points): 15 s on 4 vCPUs (Intel Xeon)."]}}